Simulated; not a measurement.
{"title": "W dissolved in θ-TaN", "series": ["Guests in θ-TaN, between the sites", "Guests in θ-TaN, on the Ta site", "W in conducting nitrides, between the sites", "W in conducting nitrides, on a metal's site"], "method": "Plane-wave PAW DFT in our DFT code, in a neutral periodic cell of the ideal crystal, of fixed size, at 0 K, with no zero-point energy or spin–orbit coupling. The learned potential PET-OMat-S 1.0 proposed starting structures, and gives none of the values. r²SCAN relaxed them with quicker settings: a 2×2×2 k-mesh, a smearing of 0.2 eV, coarser grids, larger cores for a host's late metals, and plane waves that fade out around 390 eV. r²SCAN's energies are single points at those structures, on a 6×6×6 mesh (interpolated from a coarser one) with that cutoff at 510 eV and a search for lower electronic and magnetic states, and are extrapolated from a smearing of 0.1 eV to none. PBEsol, RPBE and optB86b-vdW gave single points on the coarse mesh, with spin only where r²SCAN has moments and with those structures stretched to each one's own lattice, and take r²SCAN's correction for the mesh. Tantalum has 13 valence electrons.", "definitions": "A solution energy is that of putting one guest atom in the crystal, and is positive where that costs energy. The guest comes from body-centred cubic W. A removed host atom goes to a reservoir at either of two limits. Each is where the host meets that pure element (body-centred cubic Ta; N₂ gas) or, if that comes first, where the other element's vacancies cost nothing. Each method has its own limits, which are named as in r²SCAN. These are outer bounds, which ignore antisites, the host's other compounds and any that the guest would form. A relaxation volume is by how much the defect would swell the crystal at a fixed shape (which the bulk modulus also assumes), from the cell's pressure. The strain energy is roughly what that swelling would take off the solution energy, and hasn't been taken off. A route's highest saddle includes the making of any vacancy, and so is its activation energy in equilibrium, along its easiest direction. Routes and sites that aren't listed aren't compared, and may be lower.", "known_errors": "These solution energies haven't been checked against measurements. Interstitials' barriers in compounds haven't been checked against measurements. In compounds, activation energies were on average 51% off the measured ones, and 9 of 10 were too high. That misses our mark for the values. In tests, a final mesh 1.6 times as dense moved 9 solution energies by 0.03 eV on average (0.9% of their size, and 0.06 eV at most). Cells of twice the size moved 15 solution energies by 0.05 eV on average (1.4% of their size, and 0.19 eV at most). VASP in our DFT code's place moved 9 solution energies by 0.01 eV on average (0.3% of their size, and 0.03 eV at most).", "host": {"name": "θ-TaN", "structure": "WC type", "space_group": "P-6m2 (187)", "r²SCAN lattice constants, Å": [2.936, 2.936, 2.885], "r²SCAN bulk modulus, GPa": 357, "supercell": "128 sites, at least 11.54 Å from their images", "formation energy, eV per atom": {"r²SCAN": -1.33, "PBEsol": -1.33, "RPBE": -0.94, "optB86b-vdW": -1.33}, "r²SCAN mean Bader charges, e": {"Ta": 1.66, "N": -1.66}, "r²SCAN chemical potentials, in eV from the pure elements'": {"Ta-rich": {"Ta": 0.0, "N": -2.65}, "N-rich": {"Ta": -2.65, "N": 0.0}}}, "sites": {"on the Ta site": {"solution energy, eV": {"against pure Ta": {"r²SCAN": 1.78, "PBEsol": 1.56, "RPBE": 1.62, "optB86b-vdW": 1.6}, "Ta-rich": {"r²SCAN": 1.78, "PBEsol": 1.56, "RPBE": 1.62, "optB86b-vdW": 1.6}, "N-rich": {"r²SCAN": -0.87, "PBEsol": -1.11, "RPBE": -0.27, "optB86b-vdW": -1.07}}, "agreement": "r²SCAN, PBEsol, RPBE and optB86b-vdW put its value against pure Ta from 1.56 to 1.78 eV, a spread of 12% of r²SCAN's value.", "in r²SCAN": {"guest's nearest atoms' distances, Å": {"N": [2.21, 2.21, 2.21, 2.21, 2.21, 2.21]}, "guest's Bader charge, e": 1.29, "guest's Bader volume, Å³": 12.7, "guest's moment, μB": 0.0, "relaxation volume, Å³": -1.6, "those distances in the perfect crystal, Å": {"N": [2.23, 2.23, 2.23, 2.23, 2.23, 2.23], "Ta": [2.88, 2.88]}, "guest's distance from the site, Å": 0.0, "largest move of a host atom, Å": 0.02, "strain energy of the fixed cell, eV": 0.0, "atoms around the guest (x y z from it, Å)": "N 0.00 1.68 1.42; N 0.00 1.68 -1.42; N 1.46 -0.84 1.42; N -1.46 -0.84 1.42; N -1.46 -0.84 -1.42; N 1.46 -0.84 -1.42; Ta 0.00 0.00 2.88; Ta 0.00 0.00 -2.88; Ta -1.47 -2.54 0.00; Ta 1.47 -2.54 0.00; Ta 1.46 2.54 0.00; Ta -1.46 2.54 0.00; Ta -2.93 0.00 0.00; Ta 2.93 0.00 0.00"}}, "added, as an interstitial": {"solution energy, eV": {"r²SCAN": 14.63, "PBEsol": 14.2, "RPBE": 13.49, "optB86b-vdW": 14.07}, "agreement": "r²SCAN, PBEsol, RPBE and optB86b-vdW put it from 13.49 to 14.63 eV, a spread of 8% of r²SCAN's value.", "in r²SCAN": {"form": "The guest lies off the sites, 0.87 Å from the nearest. Empty or shared site: N (0.9 Å from the guest). An atom of N (2.1 Å from the guest) lies off the sites, 1.89 Å from an atom of Ta.", "guest's nearest atoms' distances, Å": {"N": [2.06, 2.26, 2.28], "Ta": [2.35, 2.36, 2.39, 2.41]}, "guest's Bader charge, e": -0.2, "guest's Bader volume, Å³": 14.7, "guest's moment, μB": 0.0, "relaxation volume, Å³": 27.3, "atoms around the guest (x y z from it, Å)": "N -1.81 -0.29 -0.94; N 0.82 -2.10 0.10; N 2.22 0.51 0.11; Ta 0.88 1.58 -1.51; Ta -0.80 -1.40 1.73; Ta -0.66 -1.66 -1.58; Ta 0.82 1.53 1.67; Ta 2.27 -1.19 -1.35; Ta -2.09 1.53 -1.36; Ta -2.12 1.35 1.57; Ta 2.24 -1.18 1.56; N -0.62 0.66 -2.95; N -2.21 -2.25 0.27; N -0.71 0.53 3.08; N 0.82 3.14 0.10", "strain energy of the fixed cell, eV": 0.6}}}, "compared": {"Ta-rich": {"lowest of these sites": {"r²SCAN": "Ta site", "PBEsol": "Ta site", "RPBE": "Ta site", "optB86b-vdW": "Ta site"}, "each route's highest saddle over the guest on its lowest site, eV": {"as an interstitial": {"r²SCAN": 14.75, "PBEsol": 14.65, "RPBE": 13.75, "optB86b-vdW": 14.29}, "by Ta vacancies": {"r²SCAN": 7.24, "PBEsol": 7.34, "RPBE": 6.44, "optB86b-vdW": 7.24}}, "lowest of these routes": {"r²SCAN": "by Ta vacancies", "PBEsol": "by Ta vacancies", "RPBE": "by Ta vacancies", "optB86b-vdW": "by Ta vacancies"}}, "N-rich": {"lowest of these sites": {"r²SCAN": "Ta site", "PBEsol": "Ta site", "RPBE": "Ta site", "optB86b-vdW": "Ta site"}, "each route's highest saddle over the guest on its lowest site, eV": {"as an interstitial": {"r²SCAN": 17.41, "PBEsol": 17.32, "RPBE": 15.64, "optB86b-vdW": 16.96}, "by Ta vacancies": {"r²SCAN": 4.58, "PBEsol": 4.67, "RPBE": 4.55, "optB86b-vdW": 4.57}}, "lowest of these routes": {"r²SCAN": "by Ta vacancies", "PBEsol": "by Ta vacancies", "RPBE": "by Ta vacancies", "optB86b-vdW": "by Ta vacancies"}}}, "run_times": ["r²SCAN relaxation of the perfect supercell, in our DFT code (128 atoms): 56 s on 16 vCPUs (AMD EPYC).", "r²SCAN single points at the full cutoff, on the fine mesh with a search for lower electronic states, and on the coarse mesh, in our DFT code, 2 runs (128 atoms): 532 to 702 s each on 16 vCPUs (AMD EPYC).", "single points in PBEsol, RPBE, optB86b-vdW, in our DFT code, 3 runs (128 to 129 atoms): 117 to 664 s each on 8 vCPUs (AMD EPYC).", "relaxations of a reference crystal or molecule in each functional, in our DFT code, 8 runs (1 to 2 atoms): 5 to 23 s each on 8 vCPUs (AMD EPYC).", "a search for single sites' forms with the learned potential PET-OMat-S 1.0, which only proposes structures (128 atoms): 42 s on 4 vCPUs (AMD EPYC).", "r²SCAN relaxations of one site, in our DFT code (128 atoms): 199 s on 8 vCPUs (AMD EPYC).", "a search for forms and paths with the learned potential PET-OMat-S 1.0, which only proposes structures (129 atoms): 9,210 s on 8 vCPUs (AMD EPYC).", "a stretch of the search for the lowest path, which is many r²SCAN relaxations and elastic bands, in our DFT code, 6 runs (129 atoms): 1,388 to 3,635 s each on 16 vCPUs (AMD EPYC, Intel Xeon).", "r²SCAN single points at the full cutoff, on the fine mesh with a search for lower electronic states, and on the coarse mesh, in our DFT code, 4 runs (129 atoms): 372 to 825 s each on 32 vCPUs (AMD EPYC, Intel Xeon).", "single points in HSE06, in our DFT code (129 atoms): 59 s on one H200."]}